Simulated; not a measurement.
{"material": "amorphous Hf₀.₈Al₀.₂O₁.₉ on monolayer MoSe₂", "family": "amorphous insulators on monolayer channels", "design": {"channel": "MoSe2", "host": "Hf", "guest": "Al", "share": 0.2, "nitrogen": 0}, "what": "one periodic stack of amorphous Hf₀.₈Al₀.₂O₁.₉ and monolayer MoSe₂, with two interfaces", "formula": "Al8Hf32Mo12H8O80Se24", "method": "A stack is periodic, with one perfect trigonal prismatic sheet of 12 formula units between the two faces of a film of the insulator. The film was melted and quenched alone by the learned potential PET-MAD, with every mass set to 25 u, and four hydrogens on each face, which extra anions balance (two H₂O in an oxide). Restraints kept it within 21 Å, the anions apart, and each hydrogen on an anion near its face. That potential, with D3's dispersion, laid the sheet on the film and set the stack's height. Then r²SCAN+rVV10 relaxed its atoms for up to about eight steps at Γ, and r²SCAN at one other k-point lined up the sheet and the film's middle by the potentials at their atoms. The insulator's edges are medians over 6 cells of the glass alone, which PET-MAD quenched and r²SCAN relaxed. They are from PBE0 with 1/ε∞ of exact exchange, in one snapshot of PET-MAD's zero-point and 300 K vibrations. The sheet is cut from the 2H crystal, as r²SCAN+rVV10 relaxes that. Its edges are the free sheet's in HSE06, each moved as spin–orbit coupling moves r²SCAN's. The code is our DFT code, but for the crystal, the spin–orbit shifts and the glass's ε∞, which are VASP's.", "check_against_measurements": {"summary": "This method failed its check, against 20 barriers for holes by photoemission on MoS₂ and WS₂ of one or more layers. A change of insulator was 1.31 eV off (root mean square), where 0.5 was allowed and predicting no change gives 1.28. The values were 1.0 eV off, and the worst, one each of TiO₂ and ZnO, 2.5 eV. Three changes of channel on silica were 0.95 eV off, against 0.57. Six conduction edges by internal photoemission were from 0.4 eV too low to 1.4 eV too high. These figures are from before hydrogen was tethered to the anions in the melt. The channel's gap, which the barrier for electrons subtracts, is unchecked, as are the density, the permittivity and the bonds.", "properties": {}}, "caveats": ["The barriers rest on the dipoles of the film's faces, which the potential and the assumed amount of hydrogen set, and the standard errors leave that out. The potential feels no long-range field, and nothing keeps a film unpolarised. So a stack's barriers are for the film's middle, between faces whose own can differ by 2 eV. An insulator that is grown on a sheet may meet it quite differently, and its screening of the sheet's gap isn't included.", "A stack has a gap if r²SCAN gives it over 0.3 eV at its one k-point. The others are averaged in, and the mean is unsound if they are the majority.", "By our own rule, a cell is partly crystallised if its cations' strongest Bragg peak is over half a perfect crystal's. Glassy ones have 0.15 to 0.4 of it, and some lie between.", "The hybrid's gaps of these glasses can miss those of real films by about 2 eV either way. Silica's is 9.9 eV against a measured 8.9 (Afanas'ev and Stesmans, 2000).", "The quick quench leaves defects in some films, such as molecules of water, or silicon with under four anions."], "this_stack": {"electron_barrier_ev": 2.203, "hole_barrier_ev": 2.388, "r2scan_gap_at_one_k_point_ev": 2.0}, "mean_of_all_stacks": {"electron_barrier_ev": 1.876, "hole_barrier_ev": 2.715, "percent_with_a_gap": 100.0}, "partly_crystallised": false, "strongest_bragg_peak_of_the_cations": 0.287, "closest_pair_across_without_hydrogen": {"atoms": "Se–O", "angstrom": 3.04}, "hydrogens_on_no_anion": 0, "oxygens_with_two_or_more_hydrogens": 1, "quench_ps": 14.1, "structure_from_learned_potential": {"lattice_angstrom": [[11.46, 0.0, 0.0], [-5.73, 9.924, 0.0], [0.0, 0.0, 22.966]], "sites_fractional": [["Mo", 0.159, 0.6558, 0.0773], ["Se", 0.8257, 0.3234, 0.0053], ["Se", 0.8274, 0.3242, 0.149], ["Mo", 0.326, 0.9903, 0.0767], ["Se", 0.9931, 0.6569, 0.0053], ["Se", 0.9929, 0.6572, 0.1494], ["Mo", 0.1593, 0.157, 0.0753], ["Se", 0.827, 0.8245, 0.0048], ["Se", 0.8268, 0.8237, 0.1493], ["Mo", 0.3263, 0.4932, 0.0747], ["Se", 0.9924, 0.1567, 0.0038], ["Se", 0.9957, 0.1582, 0.1483], ["Mo", 0.493, 0.8239, 0.0773], ["Se", 0.158, 0.4908, 0.0036], ["Se", 0.1608, 0.49, 0.1482], ["Mo", 0.4944, 0.3251, 0.0757], ["Se", 0.1595, 0.9896, 0.0041], ["Se", 0.1596, 0.9915, 0.148], ["Mo", 0.6606, 0.6579, 0.0768], ["Se", 0.327, 0.3245, 0.0032], ["Se", 0.3269, 0.3283, 0.1447], ["Mo", 0.8281, 0.9907, 0.0773], ["Se", 0.4958, 0.6603, 0.0044], ["Se", 0.492, 0.6564, 0.1485], ["Mo", 0.6599, 0.1577, 0.0775], ["Se", 0.325, 0.822, 0.0056], ["Se", 0.3255, 0.8236, 0.1494], ["Mo", 0.8261, 0.4906, 0.0774], ["Se", 0.4937, 0.1568, 0.0045], ["Se", 0.4917, 0.158, 0.1488], ["Mo", 0.9926, 0.8239, 0.0768], ["Se", 0.6609, 0.4921, 0.0047], ["Se", 0.6589, 0.4903, 0.149], ["Mo", 0.9937, 0.3237, 0.0764], ["Se", 0.6618, 0.9914, 0.0065], ["Se", 0.6602, 0.9908, 0.1494], ["O", 0.6379, 0.3159, 0.4268], ["O", 0.2925, 0.9612, 0.3492], ["Hf", 0.6527, 0.0382, 0.5612], ["O", 0.5968, 0.6789, 0.384], ["O", 0.664, 0.1536, 0.7383], ["Al", 0.0203, 0.0042, 0.4115], ["O", 0.6398, 0.7374, 0.7297], ["Hf", 0.302, 0.6741, 0.6751], ["Hf", 0.3073, 0.3015, 0.4824], ["O", 0.9142, 0.8629, 0.668], ["O", 0.1164, 0.5769, 0.7082], ["Hf", 0.6478, 0.567, 0.4572], ["O", 0.5179, 0.0554, 0.4288], ["O", 0.0155, 0.3355, 0.2841], ["Hf", 0.8352, 0.8073, 0.543], ["O", 0.9432, 0.1269, 0.4071], ["Hf", 0.1867, 0.7972, 0.4057], ["O", 0.5999, 0.5578, 0.8399], ["O", 0.2336, 0.0064, 0.6065], ["O", 0.5739, 0.9258, 0.7962], ["O", 0.951, 0.3022, 0.6762], ["O", 0.5423, 0.3554, 0.6301], ["O", 0.5825, 0.138, 0.616], ["Hf", 0.3967, 0.9901, 0.6344], ["O", 0.701, 0.957, 0.63], ["O", 0.0798, 0.8883, 0.4301], ["Hf", 0.7161, 0.8644, 0.4156], ["Hf", 0.1781, 0.2469, 0.7513], ["Al", 0.2751, 0.0151, 0.7586], ["O", 0.53, 0.1631, 0.3184], ["O", 0.2785, 0.1798, 0.2558], ["O", 0.2316, 0.7847, 0.6212], ["O", 0.3657, 0.1994, 0.4184], ["O", 0.8103, 0.4709, 0.2778], ["O", 0.0451, 0.2786, 0.7917], ["Hf", 0.9674, 0.4743, 0.6403], ["O", 0.8879, 0.4478, 0.7731], ["O", 0.1564, 0.8578, 0.726], ["O", 0.3756, 0.1675, 0.5205], ["O", 0.1076, 0.1809, 0.6732], ["O", 0.375, 0.6838, 0.7578], ["O", 0.8658, 0.6729, 0.7768], ["Al", 0.5454, 0.489, 0.5909], ["O", 0.1136, 0.4842, 0.3755], ["O", 0.4934, 0.3813, 0.3267], ["Hf", 0.3413, 0.1589, 0.3329], ["O", 0.4534, 0.8943, 0.5606], ["O", 0.1316, 0.6423, 0.4688], ["Hf", 0.1857, 0.9882, 0.5187], ["O", 0.7438, 0.5615, 0.3818], ["O", 0.9076, 0.0734, 0.2923], ["O", 0.4846, 0.9558, 0.892], ["Hf", 0.0694, 0.8431, 0.6456], ["O", 0.7313, 0.0336, 0.4799], ["Hf", 0.7459, 0.2096, 0.4335], ["O", 0.8331, 0.0621, 0.7284], ["O", 0.9381, 0.0096, 0.5731], ["O", 0.8598, 0.179, 0.5743], ["Hf", 0.2659, 0.7315, 0.5378], ["O", 0.4523, 0.8781, 0.6831], ["Hf", 0.5771, 0.1036, 0.8188], ["Hf", 0.3699, 0.7981, 0.827], ["O", 0.1268, 0.1131, 0.4806], ["Hf", 0.881, 0.2663, 0.7604], ["O", 0.3537, 0.4162, 0.7559], ["O", 0.1954, 0.3447, 0.422], ["O", 0.6423, 0.4855, 0.7288], ["O", 0.8113, 0.4803, 0.8866], ["O", 0.2065, 0.1078, 0.7835], ["O", 0.4516, 0.4546, 0.4341], ["Hf", 0.0321, 0.6506, 0.7643], ["Hf", 0.9789, 0.4979, 0.3133], ["O", 0.171, 0.7069, 0.8253], ["O", 0.1385, 0.1168, 0.3545], ["O", 0.4267, 0.6595, 0.8602], ["O", 0.3424, 0.5178, 0.3217], ["O", 0.8744, 0.8592, 0.3716], ["O", 0.01, 0.6703, 0.3656], ["O", 0.6573, 0.9696, 0.3617], ["Hf", 0.0792, 0.2555, 0.3517], ["O", 0.3076, 0.5901, 0.5093], ["O", 0.4026, 0.1079, 0.7034], ["O", 0.8491, 0.6925, 0.4744], ["O", 0.7756, 0.2078, 0.8473], ["O", 0.8877, 0.9389, 0.4723], ["Hf", 0.4857, 0.9784, 0.3527], ["Hf", 0.9189, 0.1091, 0.6463], ["O", 0.8814, 0.4598, 0.5641], ["Hf", 0.6879, 0.3419, 0.5763], ["Al", 0.2721, 0.4804, 0.5738], ["O", 0.6446, 0.1992, 0.5131], ["O", 0.0201, 0.8222, 0.5578], ["O", 0.3883, 0.4227, 0.5559], ["Hf", 0.6702, 0.3779, 0.3388], ["O", 0.1562, 0.6191, 0.2787], ["O", 0.694, 0.6488, 0.6105], ["O", 0.9296, 0.3093, 0.4711], ["Al", 0.4685, 0.5122, 0.3592], ["Hf", 0.7196, 0.4904, 0.8157], ["O", 0.822, 0.3237, 0.3621], ["O", 0.943, 0.6431, 0.669], ["O", 0.2727, 0.8879, 0.4874], ["Hf", 0.1229, 0.4594, 0.4639], ["Hf", 0.59, 0.2889, 0.7061], ["O", 0.656, 0.736, 0.4946], ["Hf", 0.6402, 0.9177, 0.7164], ["Hf", 0.7715, 0.6761, 0.6956], ["Al", 0.8994, 0.721, 0.3983], ["O", 0.3723, 0.9776, 0.8054], ["Hf", 0.4872, 0.5895, 0.7846], ["Al", 0.4893, 0.1827, 0.4624], ["O", 0.7627, 0.368, 0.6609], ["O", 0.1536, 0.5435, 0.5949], ["O", 0.3432, 0.7687, 0.368], ["Al", 0.2615, 0.6079, 0.3304], ["Hf", 0.9527, 0.1396, 0.5052], ["O", 0.5841, 0.2854, 0.8006], ["O", 0.1429, 0.3295, 0.5302], ["O", 0.3757, 0.5752, 0.6353], ["O", 0.6273, 0.4568, 0.5291], ["H", 0.9151, 0.9936, 0.299], ["H", 0.331, 0.2612, 0.2339], ["H", 0.968, 0.2755, 0.2523], ["H", 0.8202, 0.0487, 0.3096], ["H", 0.8611, 0.5353, 0.9191], ["H", 0.5474, 0.9464, 0.917], ["H", 0.4635, 0.6542, 0.8973], ["H", 0.8109, 0.285, 0.8731]]}, "structure_after_r2scan": {"lattice_angstrom": [[11.46, 0.0, 0.0], [-5.73, 9.924, 0.0], [0.0, 0.0, 22.966]], "sites_fractional": [["Mo", 0.1676, 0.6779, 0.0813], ["Se", 0.8351, 0.345, 0.0088], ["Se", 0.8365, 0.3459, 0.1529], ["Mo", 0.3352, 0.0127, 0.0806], ["Se", 0.002, 0.6789, 0.0086], ["Se", 0.0014, 0.6788, 0.1537], ["Mo", 0.1694, 0.1791, 0.0795], ["Se", 0.8361, 0.8463, 0.0083], ["Se", 0.8355, 0.8454, 0.1533], ["Mo", 0.3353, 0.5138, 0.0787], ["Se", 0.0017, 0.1784, 0.0077], ["Se", 0.0043, 0.1796, 0.1523], ["Mo", 0.5016, 0.8463, 0.0809], ["Se", 0.1674, 0.5132, 0.0072], ["Se", 0.1701, 0.5116, 0.1525], ["Mo", 0.5036, 0.3469, 0.0794], ["Se", 0.1689, 0.0116, 0.0077], ["Se", 0.1688, 0.0133, 0.1527], ["Mo", 0.6692, 0.6793, 0.0805], ["Se", 0.3361, 0.3462, 0.0067], ["Se", 0.337, 0.349, 0.1498], ["Mo", 0.836, 0.0125, 0.081], ["Se", 0.5039, 0.6816, 0.0079], ["Se", 0.501, 0.6783, 0.1525], ["Mo", 0.6684, 0.1792, 0.081], ["Se", 0.3329, 0.844, 0.0092], ["Se", 0.3346, 0.8458, 0.1537], ["Mo", 0.8349, 0.5126, 0.0809], ["Se", 0.5024, 0.1785, 0.0077], ["Se", 0.5017, 0.1805, 0.1529], ["Mo", 0.0024, 0.8459, 0.0806], ["Se", 0.6699, 0.514, 0.0077], ["Se", 0.6681, 0.5123, 0.1531], ["Mo", 0.0031, 0.3457, 0.0801], ["Se", 0.6698, 0.0131, 0.0093], ["Se", 0.6687, 0.0127, 0.1535], ["O", 0.6369, 0.2996, 0.4232], ["O", 0.2878, 0.9592, 0.3489], ["Hf", 0.6515, 0.0311, 0.5601], ["O", 0.5961, 0.6841, 0.3867], ["O", 0.662, 0.1367, 0.7355], ["Al", 0.0168, 0.9926, 0.4134], ["O", 0.6365, 0.7297, 0.7284], ["Hf", 0.2986, 0.6652, 0.6737], ["Hf", 0.3055, 0.2967, 0.4789], ["O", 0.9047, 0.8475, 0.6596], ["O", 0.1128, 0.5705, 0.7059], ["Hf", 0.6398, 0.5735, 0.4598], ["O", 0.5062, 0.0426, 0.4276], ["O", 0.0185, 0.3291, 0.2851], ["Hf", 0.8349, 0.8075, 0.5471], ["O", 0.9411, 0.114, 0.4051], ["Hf", 0.183, 0.7902, 0.4049], ["O", 0.5952, 0.5465, 0.8357], ["O", 0.2321, 0.9971, 0.6053], ["O", 0.5684, 0.9128, 0.7942], ["O", 0.9524, 0.2968, 0.6763], ["O", 0.5389, 0.3404, 0.6269], ["O", 0.581, 0.1294, 0.6151], ["Hf", 0.3947, 0.9807, 0.632], ["O", 0.7027, 0.9499, 0.6283], ["O", 0.0758, 0.8777, 0.4323], ["Hf", 0.7202, 0.8712, 0.4178], ["Hf", 0.1789, 0.2414, 0.7503], ["Al", 0.2724, 0.0069, 0.7569], ["O", 0.5231, 0.1603, 0.3167], ["O", 0.2555, 0.2201, 0.2694], ["O", 0.2277, 0.7751, 0.6197], ["O", 0.3682, 0.1988, 0.4167], ["O", 0.8103, 0.4742, 0.2794], ["O", 0.0458, 0.2722, 0.791], ["Hf", 0.9642, 0.466, 0.6382], ["O", 0.8847, 0.4379, 0.7707], ["O", 0.1498, 0.8509, 0.7248], ["O", 0.3739, 0.1609, 0.5182], ["O", 0.1081, 0.1751, 0.6725], ["O", 0.3666, 0.6744, 0.7573], ["O", 0.8601, 0.6627, 0.7746], ["Al", 0.5396, 0.4733, 0.5892], ["O", 0.1192, 0.4928, 0.3751], ["O", 0.4945, 0.3826, 0.3261], ["Hf", 0.3379, 0.1594, 0.3329], ["O", 0.4521, 0.8864, 0.5596], ["O", 0.1268, 0.6356, 0.469], ["Hf", 0.1854, 0.9821, 0.5174], ["O", 0.7338, 0.5547, 0.3858], ["O", 0.9039, 0.0599, 0.2909], ["O", 0.4839, 0.9477, 0.8905], ["Hf", 0.0663, 0.8318, 0.643], ["O", 0.7311, 0.0259, 0.4801], ["Hf", 0.7407, 0.1924, 0.4267], ["O", 0.8346, 0.0543, 0.7275], ["O", 0.9445, 0.0125, 0.5728], ["O", 0.8578, 0.1761, 0.5734], ["Hf", 0.2637, 0.7231, 0.5362], ["O", 0.4497, 0.8684, 0.6814], ["Hf", 0.5737, 0.0912, 0.8164], ["Hf", 0.3635, 0.7879, 0.8262], ["O", 0.1267, 0.1072, 0.4789], ["Hf", 0.8809, 0.2568, 0.76], ["O", 0.3528, 0.4124, 0.754], ["O", 0.1889, 0.3345, 0.4176], ["O", 0.6443, 0.4722, 0.7239], ["O", 0.8013, 0.4676, 0.8842], ["O", 0.2082, 0.1031, 0.7827], ["O", 0.447, 0.453, 0.4318], ["Hf", 0.0272, 0.6417, 0.7623], ["Hf", 0.9776, 0.4941, 0.3133], ["O", 0.1645, 0.6973, 0.8238], ["O", 0.1332, 0.0956, 0.356], ["O", 0.4245, 0.6533, 0.8602], ["O", 0.351, 0.5259, 0.3186], ["O", 0.8703, 0.8506, 0.3741], ["O", 0.0031, 0.6623, 0.3672], ["O", 0.6668, 0.9926, 0.3659], ["Hf", 0.0801, 0.2362, 0.3473], ["O", 0.3044, 0.5822, 0.5068], ["O", 0.4, 0.0959, 0.7019], ["O", 0.8405, 0.6882, 0.4772], ["O", 0.7718, 0.1979, 0.8455], ["O", 0.8881, 0.9343, 0.4746], ["Hf", 0.4792, 0.9754, 0.3501], ["Hf", 0.9199, 0.1067, 0.6454], ["O", 0.8811, 0.4575, 0.5614], ["Hf", 0.6888, 0.3349, 0.5715], ["Al", 0.2695, 0.4734, 0.5714], ["O", 0.6431, 0.1885, 0.5107], ["O", 0.0183, 0.818, 0.5561], ["O", 0.3848, 0.4147, 0.5536], ["Hf", 0.6686, 0.3765, 0.3393], ["O", 0.1534, 0.6165, 0.2772], ["O", 0.6858, 0.6326, 0.6095], ["O", 0.9258, 0.2983, 0.4665], ["Al", 0.4729, 0.5168, 0.3578], ["Hf", 0.7134, 0.4776, 0.812], ["O", 0.8236, 0.32, 0.3595], ["O", 0.9394, 0.6332, 0.6675], ["O", 0.2709, 0.8802, 0.4866], ["Hf", 0.117, 0.4529, 0.461], ["Hf", 0.5896, 0.2742, 0.7015], ["O", 0.6548, 0.7435, 0.4979], ["Hf", 0.6403, 0.9143, 0.7147], ["Hf", 0.7651, 0.665, 0.6939], ["Al", 0.8928, 0.7111, 0.4013], ["O", 0.3685, 0.9673, 0.8037], ["Hf", 0.4833, 0.5857, 0.7838], ["Al", 0.4889, 0.1754, 0.4611], ["O", 0.7623, 0.3548, 0.6566], ["O", 0.1511, 0.5349, 0.5928], ["O", 0.3423, 0.7683, 0.3656], ["Al", 0.2621, 0.6073, 0.328], ["Hf", 0.954, 0.1378, 0.504], ["O", 0.5819, 0.2724, 0.796], ["O", 0.1406, 0.3239, 0.5272], ["O", 0.3716, 0.5666, 0.6337], ["O", 0.6201, 0.4457, 0.5256], ["H", 0.903, 0.9766, 0.3007], ["H", 0.3184, 0.3048, 0.2514], ["H", 0.9811, 0.2789, 0.2496], ["H", 0.8194, 0.0462, 0.308], ["H", 0.859, 0.5199, 0.9156], ["H", 0.5484, 0.9381, 0.9142], ["H", 0.4644, 0.6511, 0.8969], ["H", 0.8052, 0.2752, 0.8714]]}, "definitions": "The barrier for holes is the channel's valence edge less the insulator's, and that for electrons is the insulator's conduction edge less the channel's. By our own rule, the glass's valence edge passes over one filled level for every 20 anions, which in oxides usually puts it 0.2 to 0.7 eV under the highest, and with nitrogen can put it further. Its conduction edge passes over up to as many empty levels that are spread over fewer than ten atoms.", "run_times": ["r²SCAN and HSE06 on the channel in our DFT code, 2 runs (3 to 12 atoms): 10 to 58 s each on 16 vCPUs (AMD EPYC).", "melt, quench and vibrations of the glass with PET-MAD, 6 runs (116 atoms): 1,861 to 2,797 s each on 4 vCPUs (AMD EPYC).", "r²SCAN relaxation of the glass in our DFT code, 6 runs (116 atoms): 190 to 754 s each on 16 vCPUs (AMD EPYC, Intel Xeon).", "levels of the glass in our DFT code, once with HSE06 and twice with dielectric-dependent PBE0, 6 runs (116 atoms): 586 to 992 s each on 16 vCPUs (AMD EPYC, Intel Xeon).", "melt and quench of the film with PET-MAD, 16 runs (128 atoms): 2,129 to 2,770 s each on 4 vCPUs (AMD EPYC).", "relaxation of the sheet on the film with PET-MAD and D3, 16 runs (164 atoms): 419 to 1,686 s each on 4 vCPUs (AMD EPYC).", "r²SCAN+rVV10 relaxation of the stack in our DFT code, 16 runs (164 atoms): 115 to 272 s each on 16 vCPUs (AMD EPYC)."]}